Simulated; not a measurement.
{"material": "NbPtSi on SiGe(110)", "family": "metallic compounds on silicon and germanium", "design": {"semiconductor": "SiGe", "face": "(110)", "contact": "NbPtSi"}, "name": "NbPtSi on SiGe(110)", "semiconductor": "SiGe", "semiconductor_face": "(110)", "contact": "NbPtSi", "contact_structure": "relaxed from COD 1522281", "contact_space_group": "Pnma", "spin": "none, so any magnetic order is left out", "terminating_element": null, "segregated_element": null, "method": "Periodic cells of alternating semiconductor and contact, each with two interfaces and its own orientation of the contact, which takes the strain. The learned potential PET-MAD chose each cell's endings and arrangement. Our DFT code then relaxed all but the semiconductor's middle in r²SCAN (PAW, 480 eV). A barrier joins r²SCAN's Fermi level to the bulk's HSE06 band edges through the electrostatic potential in that middle, with spin–orbit coupling in the valence edge. It and the interface energy are means of the cell's two interfaces. The interface energy is against the bulk semiconductor and the strained contact, whose strain energy is the learned potential's, at the chemical potentials given, which are in the middle of any range that is left free, and against the pure element for any added atoms. That with no reservoir has each cell at the potentials that favour it least, of those that the two crystals allow. A relaxation has settled once its forces are under 0.12 eV/Å and the next step promises under 0.03 eV, or once they are under 0.35 eV/Å and two steps have gained under 0.03 eV.", "check_against_measurements": {"summary": "This method failed its comparison with measurements on such contacts. Against published barriers of 12 compound contacts on Si and Ge, half of them sputtered nitrides and most with one reading, it was 0.30 eV off (root mean square). The difference between two contacts was 0.36 eV off, which is worse than the 0.26 eV of predicting none, and had the right sign in only 7 of 18 pairs that differ by 0.2 eV or more. Three of the nitrides, including the worst miss, had an amorphous layer at the interface, which the calculation lacks, but it fails without them too. SiGe and interface energies are unchecked. So these values are this method's, and aren't known to be a real contact's.", "properties": {}}, "notes": ["with one cell, the barrier is that of the arrangement found, and another search could give a different one", "every interface is clean and at 0 K; the search lets the outer 3 to 4 Å of each crystal mix, which for a reactive metal can take up most or all of the contact, as that may be only 11 Å thick", "the search is short and can miss the lowest arrangement, and the barriers have no image lowering or band bending", "the k-mesh is shifted to leave out the zone's centre, so states at a band's very edge aren't sampled; a negative barrier means that the Fermi level lies in the band, and its size is rough", "VASP supplied the band edges' small steps from the k-mesh to the true extrema, and the spin–orbit shift", "SiGe is an ordered crystal, which stands for the alloy with equal parts"], "electron_barrier_eV": 0.84, "hole_barrier_eV": 0.19, "hse06_band_gap_eV": 1.03, "interface_energy_J_per_m2": 1.17, "interface_energy_with_no_reservoir_J_per_m2": 1.9, "values_are": "means over the cells", "cells_without_a_result": 0, "barrier_standard_error_eV": 0.14, "barrier_standard_error_is": "from the 0.14 eV by which such a contact's cells usually scatter", "chemical_potentials_against_the_elements_eV": {"Si": 0.01, "Ge": 0.01, "Nb": -1.3, "Pt": -1.3}, "cells": [{"contact_face": "(100)", "contact_strains_percent": [6.2, -3.2], "area_angstrom2": 87.0, "formula": "Ge52Nb30Pt36Si90", "electron_barrier_eV": 0.84, "hole_barrier_eV": 0.19, "interface_energy_J_per_m2": 1.17, "k_mesh": [4, 2, 1], "largest_force_eV_per_angstrom": 0.027, "relaxation_settled": true, "thickest_mixed_layer_angstrom": 0.0, "contact_atoms": 102, "contact_atoms_over_3.6_angstrom_from_the_semiconductors": 78, "structure_from_the_learned_potential": {"lattice_angstrom": [[7.841, 0.0, 0.0], [0.0, 11.089, 0.0], [3.243, -3.716, 44.703]], "species": ["Pt", "Pt", "Pt", "Nb", "Nb", "Nb", "Nb", "Nb", "Nb", "Pt", "Pt", "Si", "Si", "Si", "Pt", "Si", "Si", "Si", "Pt", "Pt", "Pt", "Si", "Si", "Si", "Si", "Ge", "Si", "Ge", "Ge", "Ge", "Ge", "Ge", "Si", "Si", "Ge", "Si", "Ge", "Si", "Si", "Si", "Si", "Ge", "Si", "Ge", "Ge", "Ge", "Si", "Si", "Si", "Si", "Ge", "Ge", "Ge", "Ge", "Si", "Si", "Si", "Si", "Ge", "Ge", "Ge", "Ge", "Si", "Si", "Si", "Si", "Ge", "Ge", "Ge", "Ge", "Si", "Si", "Si", "Si", "Ge", "Ge", "Ge", "Ge", "Si", "Si", "Si", "Si", "Ge", "Ge", "Ge", "Ge", "Si", "Si", "Si", "Si", "Ge", "Ge", "Ge", "Ge", "Si", "Si", "Si", "Si", "Ge", "Ge", "Ge", "Ge", "Ge", "Ge", "Ge", "Si", "Ge", "Si", "Si", "Si", "Si", "Ge", "Si", "Ge", "Si", "Si", "Ge", "Ge", "Ge", "Ge", "Ge", "Si", "Ge", "Si", "Si", "Si", "Si", "Pt", "Pt", "Pt", "Si", "Si", "Si", "Pt", "Si", "Si", "Si", "Pt", "Pt", "Nb", "Nb", "Nb", "Nb", "Nb", "Nb", "Pt", "Pt", "Pt", "Si", "Si", "Si", "Si", "Si", "Si", "Pt", "Pt", "Pt", "Nb", "Nb", "Nb", "Nb", "Nb", "Nb", "Pt", "Pt", "Pt", "Si", "Si", "Si", "Si", "Si", "Si", "Pt", "Pt", "Pt", "Nb", "Nb", "Nb", "Nb", "Nb", "Nb", "Pt", "Pt", "Pt", "Si", "Si", "Si", "Si", "Si", "Si", "Pt", "Pt", "Pt", "Nb", "Nb", "Nb", "Nb", "Nb", "Nb", "Pt", "Pt", "Pt", "Si", "Si", "Si", "Si", "Si", "Si"], "cartesian_positions_angstrom": [[1.673, 0.06, -16.892], [1.831, 7.423, -16.982], [1.708, 3.67, -16.963], [4.793, 7.334, -16.214], [4.789, 3.629, -16.084], [4.844, 0.104, -16.075], [7.665, 5.648, -15.933], [7.638, 9.11, -15.85], [7.431, 1.914, -15.793], [2.656, 5.589, -15.054], [2.746, 9.257, -14.97], [1.185, 0.038, -14.444], [1.304, 3.711, -14.495], [5.412, 9.034, -14.394], [2.834, 1.845, -14.118], [5.38, 1.999, -13.959], [1.261, 7.366, -14.141], [4.668, 5.416, -13.798], [6.439, 6.998, -13.85], [6.778, 4.094, -13.951], [6.717, -0.09, -13.844], [3.958, 10.887, -13.538], [2.218, 2.805, -11.969], [1.774, 8.335, -11.953], [5.862, 2.796, -11.73], [4.036, 4.344, -11.668], [5.924, 8.176, -11.783], [0.117, 4.016, -11.738], [7.684, 9.816, -11.807], [3.876, 9.505, -11.608], [1.882, 6.992, -9.891], [2.038, 1.406, -9.932], [7.841, 5.516, -9.849], [3.869, 5.644, -9.731], [5.887, 6.901, -9.767], [0.047, 0.047, -9.841], [5.89, 1.342, -9.802], [3.934, 11.034, -9.769], [1.941, 8.32, -7.874], [1.975, 2.75, -7.908], [5.919, 8.328, -7.841], [3.903, 4.178, -7.832], [5.866, 2.781, -7.872], [0.014, 4.138, -7.875], [0.022, 9.752, -7.859], [3.927, 9.678, -7.805], [0.001, 0.014, -5.88], [0.007, 5.525, -5.899], [3.92, 0.003, -5.872], [3.92, 5.555, -5.872], [5.898, 6.93, -5.885], [5.879, 1.399, -5.894], [1.955, 6.935, -5.898], [1.964, 1.395, -5.905], [1.96, 2.772, -3.921], [1.96, 8.317, -3.921], [5.881, 2.772, -3.921], [5.881, 8.317, -3.921], [0.0, 9.703, -3.921], [0.0, 4.158, -3.921], [3.921, 9.703, -3.921], [3.921, 4.158, -3.921], [3.921, 5.545, -1.96], [3.921, 0.0, -1.96], [0.0, 5.545, -1.96], [0.0, 0.0, -1.96], [1.96, 1.386, -1.96], [1.96, 6.931, -1.96], [5.881, 1.386, -1.96], [5.881, 6.931, -1.96], [5.881, 8.317, 0.0], [5.881, 2.772, 0.0], [1.96, 8.317, 0.0], [1.96, 2.772, 0.0], [3.921, 4.158, 0.0], [3.921, 9.703, 0.0], [0.0, 4.158, 0.0], [0.0, 9.703, 0.0], [0.0, 0.0, 1.96], [0.0, 5.545, 1.96], [3.921, 0.0, 1.96], [3.921, 5.545, 1.96], [5.881, 6.931, 1.96], [5.881, 1.386, 1.96], [1.96, 6.931, 1.96], [1.96, 1.386, 1.96], [1.96, 2.772, 3.921], [1.96, 8.317, 3.921], [5.881, 2.772, 3.921], [5.881, 8.317, 3.921], [0.0, 9.703, 3.921], [0.0, 4.158, 3.921], [3.921, 9.703, 3.921], [3.921, 4.158, 3.921], [3.919, 5.545, 5.872], [3.919, 0.008, 5.872], [-0.004, 5.557, 5.88], [-0.01, -0.021, 5.899], [1.944, 1.383, 5.884], [1.963, 6.941, 5.893], [5.887, 1.388, 5.897], [5.877, 6.938, 5.904], [3.914, 4.128, 7.805], [7.819, 4.201, 7.856], [-0.013, 9.678, 7.874], [1.973, 8.32, 7.871], [3.94, 9.718, 7.831], [1.92, 2.779, 7.841], [5.864, 8.29, 7.909], [5.897, 2.769, 7.874], [3.902, 5.479, 9.77], [1.946, 6.874, 9.795], [7.787, 5.583, 9.835], [1.954, 1.35, 9.767], [3.97, 11.181, 9.731], [-0.001, 11.052, 9.849], [5.8, 6.941, 9.929], [5.959, 1.436, 9.89], [3.965, 3.949, 11.608], [0.157, 4.263, 11.797], [7.725, 9.547, 11.736], [1.914, 2.621, 11.785], [3.807, 9.873, 11.665], [1.978, 8.327, 11.722], [6.067, 2.782, 11.95], [5.624, 8.335, 11.966], [3.896, 5.324, 13.544], [1.124, 5.444, 13.837], [1.068, 9.625, 13.942], [1.403, 1.438, 13.851], [3.176, -0.147, 13.796], [6.584, 1.809, 14.134], [2.467, 7.529, 13.954], [5.018, 7.376, 14.117], [2.422, 3.477, 14.393], [6.547, 9.248, 14.481], [6.661, 5.572, 14.442], [5.121, 3.697, 14.974], [5.191, 0.03, 15.05], [0.403, 7.452, 15.779], [0.207, 3.556, 15.852], [0.184, 0.09, 15.931], [2.995, 5.614, 16.07], [3.053, 9.159, 16.069], [3.051, 1.789, 16.211], [6.133, 9.196, 16.951], [6.025, 1.862, 16.983], [6.175, 5.587, 16.899], [4.573, 7.379, 17.262], [4.577, -0.05, 17.424], [4.572, 3.741, 17.391], [0.692, 9.236, 17.673], [0.65, 1.849, 17.731], [0.697, 5.527, 17.624], [2.231, 7.385, 18.17], [2.223, -0.035, 18.177], [2.239, 3.695, 18.167], [6.797, 7.38, 18.953], [6.812, 0.002, 19.0], [6.806, 3.707, 18.976], [4.312, 9.197, 19.279], [4.268, 1.838, 19.33], [4.344, 5.579, 19.257], [1.037, 9.224, 20.117], [1.024, 1.843, 20.15], [1.046, 5.534, 20.091], [2.628, 7.378, 20.584], [2.615, -0.02, 20.603], [2.616, 3.698, 20.6], [6.535, 9.222, 20.887], [6.509, 1.848, 20.893], [6.55, 5.546, 20.892], [4.962, 7.38, 21.376], [4.948, -0.028, 21.384], [4.95, 3.716, 21.37], [0.399, 7.378, 22.175], [0.374, -0.023, 22.186], [0.378, 3.715, 22.19], [2.848, 9.213, 22.521], [2.875, 1.84, 22.503], [2.851, 5.559, 22.517], [6.126, 9.219, 23.326], [6.144, 1.826, 23.318], [6.136, 5.561, 23.336], [4.531, 7.386, 23.811], [4.56, -0.019, 23.814], [4.573, 3.7, 23.799], [0.625, 9.227, 24.102], [0.642, 1.834, 24.086], [0.625, 5.548, 24.114], [2.198, 7.38, 24.616], [2.224, -0.015, 24.579], [2.222, 3.696, 24.558], [6.74, 7.424, 25.441], [6.787, -0.047, 25.413], [6.816, 3.682, 25.365], [4.291, 9.216, 25.743], [4.278, 1.86, 25.691], [4.279, 5.551, 25.728], [1.02, 9.23, 26.522], [1.037, 1.811, 26.518], [1.007, 5.538, 26.55], [2.555, 7.366, 27.072], [2.557, -0.012, 27.019], [2.605, 3.693, 26.974], [6.511, 9.228, 27.431], [6.514, 1.79, 27.27], [6.516, 5.589, 27.314]]}, "structure_relaxed_in_r2scan": {"lattice_angstrom": [[7.841, 0.0, 0.0], [0.0, 11.089, 0.0], [3.313, -3.734, 44.735]], "species": ["Pt", "Pt", "Pt", "Nb", "Nb", "Nb", "Nb", "Nb", "Nb", "Pt", "Pt", "Si", "Si", "Si", "Pt", "Si", "Si", "Si", "Pt", "Pt", "Pt", "Si", "Si", "Si", "Si", "Ge", "Si", "Ge", "Ge", "Ge", "Ge", "Ge", "Si", "Si", "Ge", "Si", "Ge", "Si", "Si", "Si", "Si", "Ge", "Si", "Ge", "Ge", "Ge", "Si", "Si", "Si", "Si", "Ge", "Ge", "Ge", "Ge", "Si", "Si", "Si", "Si", "Ge", "Ge", "Ge", "Ge", "Si", "Si", "Si", "Si", "Ge", "Ge", "Ge", "Ge", "Si", "Si", "Si", "Si", "Ge", "Ge", "Ge", "Ge", "Si", "Si", "Si", "Si", "Ge", "Ge", "Ge", "Ge", "Si", "Si", "Si", "Si", "Ge", "Ge", "Ge", "Ge", "Si", "Si", "Si", "Si", "Ge", "Ge", "Ge", "Ge", "Ge", "Ge", "Ge", "Si", "Ge", "Si", "Si", "Si", "Si", "Ge", "Si", "Ge", "Si", "Si", "Ge", "Ge", "Ge", "Ge", "Ge", "Si", "Ge", "Si", "Si", "Si", "Si", "Pt", "Pt", "Pt", "Si", "Si", "Si", "Pt", "Si", "Si", "Si", "Pt", "Pt", "Nb", "Nb", "Nb", "Nb", "Nb", "Nb", "Pt", "Pt", "Pt", "Si", "Si", "Si", "Si", "Si", "Si", "Pt", "Pt", "Pt", "Nb", "Nb", "Nb", "Nb", "Nb", "Nb", "Pt", "Pt", "Pt", "Si", "Si", "Si", "Si", "Si", "Si", "Pt", "Pt", "Pt", "Nb", "Nb", "Nb", "Nb", "Nb", "Nb", "Pt", "Pt", "Pt", "Si", "Si", "Si", "Si", "Si", "Si", "Pt", "Pt", "Pt", "Nb", "Nb", "Nb", "Nb", "Nb", "Nb", "Pt", "Pt", "Pt", "Si", "Si", "Si", "Si", "Si", "Si"], "cartesian_positions_angstrom": [[1.668, 0.129, -16.943], [1.77, 7.448, -16.972], [1.679, 3.703, -16.98], [4.771, 7.35, -16.194], [4.813, 3.599, -16.06], [4.926, 0.202, -16.066], [7.558, 5.661, -15.886], [7.625, 9.2, -15.838], [7.355, 1.924, -15.79], [2.664, 5.609, -15.069], [2.714, 9.32, -15.026], [1.171, 0.08, -14.475], [1.305, 3.721, -14.546], [5.405, 9.098, -14.425], [2.802, 1.839, -14.079], [5.329, 2.021, -13.97], [1.315, 7.423, -14.137], [4.683, 5.453, -13.806], [6.45, 7.064, -13.856], [6.796, 4.083, -13.919], [6.74, -0.038, -13.795], [3.921, 10.853, -13.528], [2.21, 2.784, -11.944], [1.768, 8.332, -11.918], [5.828, 2.768, -11.727], [4.017, 4.35, -11.688], [5.946, 8.167, -11.751], [0.106, 3.98, -11.71], [7.673, 9.819, -11.784], [3.891, 9.486, -11.581], [1.872, 6.979, -9.882], [2.038, 1.413, -9.898], [7.832, 5.493, -9.823], [3.865, 5.633, -9.725], [5.882, 6.888, -9.754], [0.055, 0.048, -9.818], [5.892, 1.332, -9.779], [3.928, 11.028, -9.757], [1.935, 8.312, -7.869], [1.978, 2.756, -7.88], [5.917, 8.324, -7.838], [3.896, 4.179, -7.828], [5.856, 2.783, -7.859], [0.008, 4.121, -7.854], [0.019, 9.744, -7.847], [3.921, 9.668, -7.801], [-0.0, 0.012, -5.877], [0.005, 5.528, -5.893], [3.918, -0.006, -5.872], [3.921, 5.555, -5.871], [5.896, 6.932, -5.881], [5.874, 1.39, -5.89], [1.954, 6.932, -5.894], [1.964, 1.385, -5.895], [1.96, 2.772, -3.921], [1.96, 8.317, -3.921], [5.881, 2.772, -3.921], [5.881, 8.317, -3.921], [0.0, 9.703, -3.921], [0.0, 4.158, -3.921], [3.921, 9.703, -3.921], [3.921, 4.158, -3.921], [3.921, 5.545, -1.96], [3.921, 0.0, -1.96], [0.0, 5.545, -1.96], [0.0, 0.0, -1.96], [1.96, 1.386, -1.96], [1.96, 6.931, -1.96], [5.881, 1.386, -1.96], [5.881, 6.931, -1.96], [5.881, 8.317, 0.0], [5.881, 2.772, 0.0], [1.96, 8.317, 0.0], [1.96, 2.772, 0.0], [3.921, 4.158, 0.0], [3.921, 9.703, 0.0], [0.0, 4.158, 0.0], [0.0, 9.703, 0.0], [0.0, 0.0, 1.96], [0.0, 5.545, 1.96], [3.921, 0.0, 1.96], [3.921, 5.545, 1.96], [5.881, 6.931, 1.96], [5.881, 1.386, 1.96], [1.96, 6.931, 1.96], [1.96, 1.386, 1.96], [1.96, 2.772, 3.921], [1.96, 8.317, 3.921], [5.881, 2.772, 3.921], [5.881, 8.317, 3.921], [0.0, 9.703, 3.921], [0.0, 4.158, 3.921], [3.921, 9.703, 3.921], [3.921, 4.158, 3.921], [3.916, 5.537, 5.872], [3.913, 0.009, 5.872], [-0.007, 5.554, 5.878], [-0.012, -0.017, 5.893], [1.939, 1.387, 5.881], [1.96, 6.933, 5.889], [5.881, 1.387, 5.893], [5.871, 6.928, 5.894], [3.909, 4.12, 7.801], [7.812, 4.196, 7.848], [-0.02, 9.66, 7.851], [1.973, 8.323, 7.86], [3.934, 9.719, 7.827], [1.914, 2.776, 7.839], [5.851, 8.296, 7.882], [5.896, 2.764, 7.868], [3.898, 5.476, 9.76], [1.933, 6.871, 9.779], [7.771, 5.586, 9.821], [1.947, 1.335, 9.752], [3.965, 11.17, 9.726], [-0.004, 11.031, 9.82], [5.788, 6.952, 9.901], [5.957, 1.427, 9.879], [3.934, 3.93, 11.58], [0.151, 4.262, 11.782], [7.719, 9.515, 11.705], [1.878, 2.611, 11.752], [3.81, 9.891, 11.693], [2.005, 8.306, 11.728], [6.056, 2.776, 11.916], [5.614, 8.321, 11.95], [3.91, 5.287, 13.532], [1.088, 5.485, 13.796], [1.035, 9.599, 13.909], [1.361, 1.504, 13.851], [3.138, -0.104, 13.816], [6.522, 1.852, 14.127], [2.498, 7.544, 13.967], [5.024, 7.365, 14.085], [2.427, 3.526, 14.427], [6.525, 9.244, 14.546], [6.654, 5.601, 14.472], [5.115, 3.746, 15.023], [5.17, 0.045, 15.062], [0.472, 7.443, 15.789], [0.202, 3.628, 15.828], [0.291, 0.072, 15.886], [2.905, 5.718, 16.063], [3.0, 9.122, 16.07], [3.056, 1.769, 16.19], [6.144, 9.214, 16.981], [6.068, 1.877, 16.969], [6.159, 5.643, 16.938], [4.531, 7.412, 17.286], [4.588, -0.046, 17.428], [4.589, 3.769, 17.384], [0.664, 9.27, 17.718], [0.652, 1.893, 17.727], [0.665, 5.535, 17.669], [2.194, 7.419, 18.247], [2.241, -0.014, 18.18], [2.288, 3.726, 18.139], [6.788, 7.41, 19.0], [6.814, 0.043, 19.023], [6.791, 3.713, 19.003], [4.346, 9.215, 19.332], [4.335, 1.846, 19.338], [4.366, 5.602, 19.299], [1.035, 9.252, 20.154], [1.071, 1.874, 20.128], [1.052, 5.546, 20.099], [2.653, 7.403, 20.616], [2.675, 0.007, 20.584], [2.66, 3.723, 20.57], [6.572, 9.25, 20.925], [6.579, 1.88, 20.924], [6.587, 5.552, 20.933], [4.999, 7.391, 21.417], [5.008, 0.007, 21.411], [4.968, 3.72, 21.388], [0.446, 7.372, 22.229], [0.436, 0.034, 22.21], [0.447, 3.717, 22.225], [2.859, 9.256, 22.513], [2.853, 1.862, 22.504], [2.848, 5.56, 22.517], [6.149, 9.246, 23.32], [6.15, 1.854, 23.324], [6.14, 5.561, 23.334], [4.551, 7.407, 23.814], [4.559, 0.013, 23.8], [4.561, 3.71, 23.799], [0.653, 9.248, 24.107], [0.629, 1.859, 24.15], [0.622, 5.564, 24.175], [2.252, 7.389, 24.629], [2.246, 0.02, 24.599], [2.233, 3.719, 24.588], [6.776, 7.436, 25.426], [6.786, -0.029, 25.409], [6.798, 3.705, 25.389], [4.349, 9.261, 25.735], [4.331, 1.881, 25.702], [4.344, 5.545, 25.738], [1.097, 9.26, 26.482], [1.051, 1.825, 26.562], [1.012, 5.568, 26.598], [2.634, 7.378, 27.061], [2.627, 0.023, 27.028], [2.65, 3.73, 26.995], [6.604, 9.251, 27.446], [6.554, 1.794, 27.304], [6.55, 5.616, 27.349]]}}], "notes_on_the_results": {"notes": ["the search could add or remove atoms at the chemical potentials given, as if from a reservoir, and the interface energy includes what that gained; had the two crystals been their only source, with pure elements left over, the same cells would give 1.90 J/m², or less if those elements reacted in turn"]}, "run_times": ["structure search with the learned potential PET-MAD (208 atoms): 1,533 s on 16 vCPUs (AMD EPYC).", "r²SCAN relaxation in our DFT code (208 atoms): 569 s on 16 vCPUs (AMD EPYC).", "r²SCAN single point in our DFT code (208 atoms): 216 s on 60 vCPUs (AMD EPYC)."]}